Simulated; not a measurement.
{"material": "PtCd", "structure_type": "space group P4/mmm", "space_group": "P4/mmm (123)", "method": "Plane-wave PAW DFT, on a perfect, fully ordered crystal. r²SCAN, PBEsol and RPBE each relaxed it at 0 K within its space group, and searched its primitive cell for a lower electronic or magnetic state. Each keeps its own lattice. The main method is r²SCAN, whose lattice and moments any further method takes, with no such search. Spin–orbit coupling is left out unless it's named. Each film or square line is a flawless single crystal at 295 K, with the bulk's bands, and with walls that are assumed to scatter every electron diffusely. Grain boundaries, liners, surface states and confinement are left out, so the narrowest widths only show that model's limit. It's solved in the relaxation-time approximation, in which each state takes the transport time of the nearest patch of the Fermi surface in the bulk's full Boltzmann solution for scattering by phonons. A mean is over 192 evenly spread orientations, as for long grains in series.", "lab_check": "This model passed its lab check on elemental metals' films. With diffuse faces the main method differed from 16 measured rises in resistivity of thin single-crystal films, of 6 elemental metals and nearly all from one laboratory, by 39% on average (12 too low), where our limit for passing is 50%, and gave about half of the one magnet's. It differed from 12 less certain values by a factor of 1.5 on average. An earlier study of this model missed a stricter limit on more films. Lines are unchecked. No compound has a firm check.", "conventional_cell_by_method": {"r²SCAN": {"a_A": 2.9768, "c_A": 3.8414}, "PBEsol": {"a_A": 2.9443, "c_A": 3.8372}, "RPBE": {"a_A": 3.0312, "c_A": 3.9171}}, "primitive_cell_in_r²SCAN": {"vectors_A": [[2.9768, 0.0, 0.0], [0.0, 2.9768, 0.0], [0.0, 0.0, 3.8414]], "fractional_sites": [["Pt", 0.0, 0.0, 0.0], ["Cd", 0.5, 0.5, 0.5]]}, "largest_difference_from_a_fuller_solution_on_the_Cartesian_axes_at_5_to_20_nm_percent": {"r²SCAN": 0.8, "PBEsol": 1.0, "RPBE": 1.0, "r²SCAN with spin–orbit coupling": 0.7}, "widths_nm": [2, 3, 4, 5, 7, 10, 15, 20, 30, 50], "mean_resistivity_uohm_cm": {"r²SCAN": {"bulk": 3.84, "film": [25.0, 18.9, 15.6, 13.6, 11.1, 9.17, 7.52, 6.65, 5.73, 4.96], "line": [57.7, 40.1, 31.3, 25.9, 19.8, 15.1, 11.4, 9.49, 7.58, 6.04]}, "PBEsol": {"bulk": 3.67, "film": [23.9, 18.1, 15.0, 13.0, 10.7, 8.78, 7.2, 6.36, 5.48, 4.74], "line": [55.6, 38.7, 30.1, 25.0, 19.0, 14.5, 10.9, 9.1, 7.26, 5.77]}, "RPBE": {"bulk": 4.73, "film": [27.6, 21.0, 17.5, 15.2, 12.6, 10.4, 8.65, 7.7, 6.71, 5.89], "line": [61.6, 43.1, 33.7, 28.1, 21.5, 16.6, 12.7, 10.7, 8.64, 7.02]}, "r²SCAN with spin–orbit coupling": {"bulk": 4.42, "film": [26.6, 20.2, 16.8, 14.7, 12.1, 9.98, 8.25, 7.33, 6.36, 5.56], "line": [60.3, 42.1, 32.9, 27.4, 20.9, 16.1, 12.2, 10.2, 8.26, 6.66]}}, "least_and_most_of_the_orientations_tried_in_r²SCAN_uohm_cm": {"film": {"5 nm": [8.42, 21.8], "10 nm": [6.03, 13.4], "20 nm": [4.55, 9.01]}, "line": {"5 nm": [16.3, 36.6], "10 nm": [10.4, 20.9], "20 nm": [6.98, 12.7]}}, "by_top_face_in_r²SCAN_uohm_cm": {"(001), with the current along [100]": {"film": {"5 nm": 21.0, "10 nm": 13.4, "20 nm": 9.01}, "line": {"5 nm": 36.6, "10 nm": 20.9, "20 nm": 12.7}}, "(001), with the current at right angles to [100]": {"film": {"5 nm": 21.0, "10 nm": 13.4, "20 nm": 9.01}, "line": {"5 nm": 36.6, "10 nm": 20.8, "20 nm": 12.7}}, "(100), with the current along [010]": {"film": {"5 nm": 21.8, "10 nm": 13.3, "20 nm": 8.79}, "line": {"5 nm": 36.6, "10 nm": 20.8, "20 nm": 12.6}}, "(100), with the current at right angles to [010]": {"film": {"5 nm": 12.5, "10 nm": 7.84, "20 nm": 5.28}, "line": {"5 nm": 21.9, "10 nm": 12.3, "20 nm": 7.44}}, "(110), with the current along [001]": {"film": {"5 nm": 8.42, "10 nm": 6.03, "20 nm": 4.55}, "line": {"5 nm": 21.7, "10 nm": 12.1, "20 nm": 7.31}}, "(110), with the current at right angles to [001]": {"film": {"5 nm": 11.5, "10 nm": 8.27, "20 nm": 6.39}, "line": {"5 nm": 30.6, "10 nm": 17.6, "20 nm": 11.0}}, "(101), with the current along [010]": {"film": {"5 nm": 15.6, "10 nm": 10.8, "20 nm": 7.9}, "line": {"5 nm": 36.2, "10 nm": 20.6, "20 nm": 12.4}}, "(101), with the current at right angles to [010]": {"film": {"5 nm": 11.8, "10 nm": 7.78, "20 nm": 5.58}, "line": {"5 nm": 25.3, "10 nm": 14.2, "20 nm": 8.65}}, "(111), with the current along [1-10]": {"film": {"5 nm": 13.6, "10 nm": 9.49, "20 nm": 7.12}, "line": {"5 nm": 30.6, "10 nm": 17.6, "20 nm": 11.0}}, "(111), with the current at right angles to [1-10]": {"film": {"5 nm": 10.5, "10 nm": 7.15, "20 nm": 5.25}, "line": {"5 nm": 17.6, "10 nm": 10.6, "20 nm": 6.98}}}, "mean_resistivity_of_a_10_nm_line": {"range_across_methods_as_percent_of_their_mean": 13.0, "over_copper's_in_the_same_functional": {"r²SCAN": 1.86, "PBEsol": 1.81, "RPBE": 1.91, "r²SCAN with spin–orbit coupling": 1.98}}, "mean_resistivity_of_a_5_nm_line": {"range_across_methods_as_percent_of_their_mean": 12.0, "over_copper's_in_the_same_functional": {"r²SCAN": 1.79, "PBEsol": 1.74, "RPBE": 1.82, "r²SCAN with spin–orbit coupling": 1.89}}, "run_times": ["r²SCAN relaxation of the crystal, with a search for lower electronic states, in the DFT code (2 atoms): 31 s on 32 vCPUs (AMD EPYC).", "PBEsol relaxation of the crystal, with a search for lower electronic states, in the DFT code (2 atoms): 51 s on 32 vCPUs (AMD EPYC 9755).", "RPBE relaxation of the crystal, with a search for lower electronic states, in the DFT code (2 atoms): 26 s on 32 vCPUs (Intel Xeon).", "r²SCAN phonons and phonon-limited resistivity, in the DFT code (2 atoms): 66 s on one H100.", "PBEsol phonons and phonon-limited resistivity, in the DFT code (2 atoms): 37 s on one H100.", "RPBE phonons and phonon-limited resistivity, in the DFT code (2 atoms): 39 s on one H100.", "r²SCAN with spin–orbit coupling phonons and phonon-limited resistivity, in the DFT code (2 atoms): 865 s on 32 vCPUs (AMD EPYC)."]}